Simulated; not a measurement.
{"step": "H in the O vacancy + H on a nearby anion → the vacancy + H₂, in a cell of charge +2", "site": "a vacancy of O", "place": "1.1 Å into the amorphous Al₂O₃ from interface 1, the Ga face, (0001), of Al₀.₂₅Ga₀.₇₅N under Al₂O₃", "stack": "Al₂O₃ on Al₀.₂₅Ga₀.₇₅N(0001)", "series": ["the reactions of one O vacancy (at O164, a vacancy of O) in a stack of Al₂O₃ on Al₀.₂₅Ga₀.₇₅N(0001), by the reagent", "the step H in the O vacancy + H on a nearby anion → the vacancy + H₂, in a cell of charge +2, at the O vacancy of amorphous Al₂O₃ in a stack of Al₂O₃ on Al₀.₂₅Ga₀.₇₅N(0001), by its depth at interface 1, the Ga face, (0001), of Al₀.₂₅Ga₀.₇₅N under Al₂O₃"], "model": "The clean cell has 285 atoms and is 11.5 × 11.5 Å in the plane. It repeats 13 Å of Al₀.₂₅Ga₀.₇₅N and 11 Å of amorphous Al₂O₃, with no vacuum. The cell is a periodic stack of 13 Å of Al₀.₂₅Ga₀.₇₅N(0001), at GaN's r²SCAN lattice in the plane, and 11 Å of amorphous Al₂O₃, of about 3.2 g/cm³. The alloy's Al atoms lie at random, while its band edges are those of an ordered crystal. The channel's two faces have 12 N–Al, 10 Ga–O, 4 Al–O, 3 N–H and 1 Ga–H bonds. The film has just enough oxygen to close every shell. The learned potentials NEP89 and PET-MAD melted the film and cooled it over about 110 ps, with restraints that kept the faces' chosen bonds, the layers and a small dipole, and hindered its crystallising. It was chosen from several such quenches for a clean gap and a weak field in the channel, in r²SCAN, as Al₂O₃ on GaN(0001), whose elements were then changed. r²SCAN made and undid 24 defects in it, to let it settle, and relaxed its atoms and its period. A real interface has many local structures, and this is only one model. The disorder of so small a cell leaves a built-in field of about 0.6 V/nm in the film, in HSE06, which shifts its levels with depth. The Al₂O₃ has partly ordered, following the crystal, with its O in five planes, so it is no true glass, though its band edges are taken as the glass's.", "method": "Plane-wave PAW DFT in our DFT code, with waves that fade out about a cutoff of 510 eV and end at 561, the one k-point (¼, ¼, ¼) and 0.01 eV of Gaussian smearing. A model of springs sketched routes for this step, with its possible partners and the sides from which they meet. A learned potential followed those, and proposed 4 routes. The meta-GGA r²SCAN took a single point at each one's top, and relaxed the ends of each, with all atoms free in a fixed lattice. It ran a climbing-image nudged elastic band of five inner images on 2 of them, and the one with about the lowest top is given, with a preference for the named bonds and for low ends. The screened hybrid HSE06 then relaxed that route's ends and band again. The values in the double range-separated hybrid HISS are single points on HSE06's structures. A charge's periodic images are removed by this study's own solution of Komsa and Pasquarello's model for layered dielectrics. A band edge is the bulk's in the same functional, lined up by the potential in its layer. Every functional's start, top and end were solved with a search for lower electronic states. This is one step at one site of one model, and another mechanism can be lower. The energies have no vibrations, tunnelling or temperature.", "known_errors": "Against 10 measured activation energies of H₂'s reaction with dangling bonds and of the H's loss, with zero-point terms, HSE06 was 0.35 eV off on average (16% of their size). That missed our marks, but beat predicting no change between like cases. The others' mean misses were: HISS 0.36 eV (17%), r²SCAN 0.39 eV (18%). At the Si and Ge of a channel, its barriers counted from H₂ in the gas were on average 0.33 eV too low (21%), and its energies to free an H atom 0.48 eV too high (18%). Some of the measured barriers count from H₂ dissolved in the oxide, which could move that first error by 0.1 eV (6%) either way. Those are all in Si, SiGe, SiC or SiO₂, and no other material's, passivant's or step's energy was checked. In 162 cases drawn at random, a wider search from another seed found a top over 0.1 eV lower in r²SCAN for 11, by up to 1.05 eV (65% of its barrier). In 124 cases, VASP's r²SCAN barrier on the same structures differed by 0.01 eV on average (0.9%).", "notes": ["In r²SCAN another route's start, with the reactants placed otherwise, lies 0.25 eV under this one's, so the barrier from there is that much higher."], "conventions": "The reaction energy is the end's less the start's. Each is this route's own local minimum, with the reactants or the products side by side, and their lowest form can lie well under it. Atoms keep their numbers in the clean stack, but for added ones and the site's own H, which follow those, and z runs across the layers. Each near atom is given in one periodic image, so a bond may cross the cell's edge. An IAO charge is an atom's charge in our DFT code's intrinsic atomic orbitals. This thin cell's gap is wider than the bulk's, so it can hold a carrier on atoms that it would leave in a thick layer.", "bonds_in_HSE06": {"broken": ["Ga149–H286", "O267–H287"], "formed": ["H286–H287"]}, "barrier_eV": {"HSE06": 0.53, "HISS": 0.59, "r²SCAN": 0.45}, "reverse_barrier_eV": {"HSE06": 0.23, "HISS": 0.22, "r²SCAN": 0.22}, "reaction_energy_eV": {"HSE06": 0.3, "HISS": 0.37, "r²SCAN": 0.23}, "agreement_of_the_functionals": {"spread_of_the_barrier": "0.14 eV, or 26% of HSE06's barrier", "all_give_the_reaction_energy_one_sign": true}, "paths": {"HSE06": {"distance_along_it_angstrom": [0.0, 0.53, 1.08, 1.63, 2.23, 2.81, 3.45], "uncorrected_energy_eV": [0.0, 0.03, 0.09, 0.54, 0.39, 0.35, 0.32], "lengths_angstrom": {"Ga149–H286": [1.57, 1.57, 1.58, 1.78, 2.03, 2.13, 2.26], "Al189–H286": [2.74, 2.82, 2.91, 2.82, 2.76, 2.67, 2.62], "Al211–H286": [2.91, 3.1, 3.22, 3.17, 3.28, 3.03, 2.79], "O267–H287": [0.98, 0.98, 1.01, 1.51, 2.12, 2.33, 2.6], "H286–H287": [1.87, 1.55, 1.28, 0.84, 0.76, 0.76, 0.76]}}, "r²SCAN": {"distance_along_it_angstrom": [0.0, 0.77, 1.48, 2.2, 2.74, 3.38, 4.09], "uncorrected_energy_eV": [0.0, 0.06, 0.47, 0.3, 0.3, 0.29, 0.26], "lengths_angstrom": {"Ga149–H286": [1.56, 1.57, 1.78, 2.07, 2.23, 2.13, 2.26], "Al189–H286": [2.71, 2.85, 2.79, 2.69, 2.62, 2.64, 2.58], "Al211–H286": [2.92, 3.14, 3.11, 3.21, 3.35, 3.05, 2.79], "O267–H287": [0.98, 1.0, 1.52, 2.22, 2.48, 2.32, 2.6], "H286–H287": [1.89, 1.4, 0.84, 0.76, 0.75, 0.75, 0.76]}}}, "hydrogen's_vibrations_in_r²SCAN": {"moving_atoms_with_all_others_held": ["H286", "H287"], "harmonic_modes_per_cm": {"start": [633, 697, 780, 1164, 1969, 3301], "top": [141, 430, 945, 995, 1354, 2863], "end": [284, 312, 480, 605, 793, 4175]}, "note": "The top's unstable mode needs atoms that are held here, so it isn't among these, and the top's zero-point term keeps a mode too many.", "zero_point_energy_to_add_eV": {"barrier": {"H": -0.113, "D": -0.08}, "reverse_barrier": {"H": 0.005, "D": 0.004}, "reaction_energy": {"H": -0.118, "D": -0.083}}}, "rates": {"about": "Estimates as (kT/h) exp(−barrier/kT), with any zero-point term above, and with no entropy or tunnelling. They are for atoms that already lie as at that end, so the supply of a reactant isn't in them. A barrier under 0.15 eV has none, nor has a path with no top between its ends, or an end that is held or that lies over a dip. The isotope ratio is from the harmonic partition functions of the modes above. An error of 0.1 eV is a factor of 18 at 125 °C, and of 6 at 400 °C.", "forward at 125 °C": {"log10_per_second": {"HSE06": 7.6, "HISS": 6.9, "r²SCAN": 8.7}, "spread_in_decades": 1.8, "rate_over_that_with_D_for_every_moving_H": 2.1}, "forward at 400 °C": {"log10_per_second": {"HSE06": 10.0, "HISS": 9.6, "r²SCAN": 10.6}, "spread_in_decades": 1.0, "rate_over_that_with_D_for_every_moving_H": 1.4}, "reverse at 125 °C": {"log10_per_second": {"HSE06": 9.9, "HISS": 10.1, "r²SCAN": 10.1}, "spread_in_decades": 0.2, "rate_over_that_with_D_for_every_moving_H": 1.2}, "reverse at 400 °C": {"log10_per_second": {"HSE06": 11.4, "HISS": 11.5, "r²SCAN": 11.5}, "spread_in_decades": 0.1, "rate_over_that_with_D_for_every_moving_H": 1.2}}, "electrons_in_HSE06": {"gap of Al₀.₂₅Ga₀.₇₅N, eV": 3.71, "start": {"iao_charges": {"H286": -0.18, "H287": 0.39, "Al211": 1.35, "Al189": 1.31, "Ga149": 0.69, "O267": -0.75}}, "top": {"iao_charges": {"H286": -0.08, "H287": 0.2, "Al211": 1.33, "Al189": 1.3, "Ga149": 0.86, "O267": -0.89}}, "end": {"iao_charges": {"H286": 0.05, "H287": 0.06, "Al211": 1.32, "Al189": 1.27, "Ga149": 0.9, "O267": -0.9}, "localised orbitals over the valence edge of Al₀.₂₅Ga₀.₇₅N": [{"eV": 4.74, "spin": "both", "filling": 0.0, "largest_shares": {"Ga149": 0.15, "H287": 0.07, "H286": 0.07, "N133": 0.05}}]}}, "ends_in_HSE06": {"start": [{"atom": "H286", "bonds_angstrom": {"Ga149": 1.569}}, {"atom": "H287", "bonds_angstrom": {"O267": 0.978}}, {"atom": "Al211", "bonds_angstrom": {"O161": 1.712, "O165": 1.724, "O232": 1.777, "O267": 1.784}, "bond_angles_degrees": [91.5, 91.6, 98.9, 121.8, 125.1, 127.2]}, {"atom": "Al189", "bonds_angstrom": {"O261": 1.735, "O267": 1.801, "O246": 1.831, "O233": 1.835, "O234": 1.845}}, {"atom": "Ga149", "bonds_angstrom": {"H286": 1.569, "N131": 1.945, "N134": 1.958, "N133": 1.964}, "bond_angles_degrees": [104.8, 107.5, 108.6, 110.9, 111.1, 113.8]}, {"atom": "O267", "bonds_angstrom": {"H287": 0.978, "Al211": 1.784, "Al189": 1.801}, "bond_angles_degrees": [103.1, 103.9, 131.4]}], "end": [{"atom": "H286", "bonds_angstrom": {"H287": 0.756}}, {"atom": "H287", "bonds_angstrom": {"H286": 0.756}}, {"atom": "Al211", "bonds_angstrom": {"O165": 1.725, "O161": 1.737, "O267": 1.746, "O232": 1.804}, "bond_angles_degrees": [89.2, 93.3, 100.1, 117.4, 121.5, 136.8]}, {"atom": "Al189", "bonds_angstrom": {"O267": 1.772, "O261": 1.777, "O233": 1.837, "O234": 1.845, "O246": 1.865}}, {"atom": "Ga149", "bonds_angstrom": {"N134": 1.875, "N131": 1.884, "N133": 1.886}, "bond_angles_degrees": [117.3, 118.7, 121.1]}, {"atom": "O267", "bonds_angstrom": {"Al211": 1.746, "Al189": 1.772}, "bond_angles_degrees": [116.8]}]}, "near_atoms_in_HSE06_angstrom": {"start": {"H287": [0.36, 0.84, 0.8], "H286": [-0.02, -0.49, -0.46], "O267": [-0.4, 0.91, 1.41], "Ga149": [0.06, -0.36, -2.02], "Al189": [-0.4, -0.69, 2.24], "O234": [1.38, -0.77, 1.78], "Al211": [-1.65, 1.75, 0.45], "O154": [2.0, 1.54, 0.1], "Al276": [2.66, -0.01, 0.81], "O165": [-0.47, 2.76, -0.29], "N134": [0.52, 1.44, -2.64], "O161": [-2.98, 0.98, -0.31], "O261": [-0.6, -2.4, 2.09], "N131": [-1.73, -0.79, -2.65], "Al275": [1.13, 3.1, 0.78], "N133": [1.37, -1.68, -2.65], "O163": [0.85, -3.4, -0.17], "O246": [-2.17, -0.58, 2.71], "O160": [-2.18, -2.89, -0.27], "Ga150": [-0.77, 2.79, -2.16], "O232": [-2.68, 2.32, 1.78], "O233": [0.05, -0.51, 4.01], "Al209": [1.9, -1.63, 3.3], "O176": [-0.08, 3.8, 2.04], "Al255": [-3.12, 0.88, 2.98], "O185": [-1.53, 1.81, 3.88], "Al253": [-2.22, -2.32, 3.26], "Al262": [0.01, 1.19, 4.42], "Al204": [-1.56, 3.25, 2.87], "Al200": [-4.39, 1.89, 0.66], "Ga118": [1.39, -1.64, -4.6], "N104": [0.08, -0.33, -5.19]}, "top, those over 0.1 Å from the start": {"H287": [0.0, 0.0, 0.0], "H286": [0.23, -0.62, -0.51], "O267": [-0.46, 0.77, 1.22], "Ga149": [0.09, -0.32, -2.26], "O154": [2.08, 1.57, 0.03], "Al275": [1.07, 3.01, 0.75]}, "end, those over 0.1 Å from the start": {"H287": [0.07, -0.67, -0.16], "H286": [-0.65, -0.78, -0.37], "O267": [-0.26, 1.15, 1.66], "Ga149": [0.1, -0.34, -2.46], "Al189": [-0.34, -0.53, 2.22], "Al211": [-1.54, 1.68, 0.6], "O154": [2.1, 1.53, 0.0], "O161": [-2.86, 0.96, -0.26], "O261": [-0.58, -2.29, 2.07], "Al275": [1.04, 2.92, 0.84], "O185": [-1.61, 1.87, 3.98]}}, "other_routes_in_r²SCAN": ["Its top lies 0.16 eV over the given one's."], "run_times": ["r²SCAN relaxation in our DFT code (285 atoms): 55 s on 16 vCPUs (AMD EPYC).", "r²SCAN single point with a search for lower states in our DFT code, 4 runs (285 to 286 atoms): 111 to 582 s each on 16 vCPUs (AMD EPYC, Intel Xeon, Intel Xeon 6975P-C).", "sketches of the reaction's routes from a model of springs: 4 s on 2 vCPUs (AMD EPYC).", "searches for saddles and their ends with a learned potential, and not DFT (286 atoms): 23 s on one shared H100.", "r²SCAN single point in our DFT code, 4 runs (286 atoms): 58 to 121 s each on 16 vCPUs (Intel Xeon).", "r²SCAN relaxation of a reaction's end in our DFT code, 8 runs (286 atoms): 120 to 234 s each on 16 vCPUs (AMD EPYC, AMD EPYC 9755, Intel Xeon).", "r²SCAN elastic band in our DFT code, 2 runs (286 atoms): 799 to 865 s each on 16 vCPUs (AMD EPYC).", "HSE06 relaxation in our DFT code (285 atoms): 322 s on 16 vCPUs (AMD EPYC).", "HSE06 single point with a search for lower states in our DFT code (285 atoms): 36 s on one H200.", "HSE06 relaxation of a reaction's end in our DFT code, 2 runs (286 atoms): 273 to 706 s each on 16 vCPUs (AMD EPYC, Intel Xeon).", "HSE06 elastic band in our DFT code (286 atoms): 4,308 s on 32 vCPUs (Intel Xeon).", "HSE06 single point with a search for lower states in our DFT code, 3 runs (286 atoms): 35 to 36 s each on one H100.", "HISS single point with a search for lower states in our DFT code, 3 runs (286 atoms): 50 to 52 s each on one H100.", "HISS single point with a search for lower states in our DFT code (285 atoms): 59 s on one H200.", "r²SCAN displacements of hydrogen in our DFT code, 3 runs (286 atoms): 351 to 1,001 s each on 16 vCPUs (AMD EPYC, Intel Xeon)."]}